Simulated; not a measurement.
{"material": "amorphous SiO₂/largely crystalline HfO₂ with an oxide layer of 75% V and 25% Ge", "family": "dipole layers between amorphous silica and largely crystalline hafnia", "design": {"dopant": "Ge", "codopant": "V", "share": 75}, "added_cations_1e14_per_cm2": {"Ge": 1.81, "V": 5.44}, "method": "Learned potentials made this structure. NEP89 quenched the two films, and PET-MAD relaxed them, and then, with every mass set to 25 u, melted the middle of the stack at 5000 K, held it at 3200 K for 4.5 ps, cooled it to 1400 K in 9 ps and then to 100 K, and relaxed it. r²SCAN at 500 eV (PAW, Γ point, dipole correction) then relaxed it for up to 12 steps, towards 0.12 eV/Å. Atoms tagged 0 stayed where the potentials put them, and those tagged 2 moved as one body. The undoped stacks' and crystalline oxides' values were calculated beforehand in the DFT code, with the same PAW files. A threshold shift is the vacuum step of a blank, which is the same stack with a layer of HfO₂, less this stack's.", "check_against_measurements": "This method missed its check: for six elements, differences between mean shifts were 0.32 V off, where 0.25 was allowed and predicting no change gives 0.44. That supports a large change's direction, and not its size. The other quantities are unchecked. No measured shift was compared for Ge. No measured shift was compared for V.", "limits": "There is no silicon channel, gate metal or fixed charge, and the layer was put at the interface by hand. The potentials have no explicit long-range electrostatics. PET-MAD's energies favour large dipoles more than r²SCAN's do, so it probably exaggerates differences between layers. The slab's free faces can set its gap. The melt's height is fixed by an assumed volume for each oxide, which the added thickness mostly repeats.", "note": "This is one small glass. Its step scatters from glass to glass by 0.6 to 1.2 V, depending on the layer, so only the mean of many is a prediction. A state's shares are as the DFT code divides it among the atoms, and another division would give other shares.", "zero_of_the_shifts": "The blank only adds HfO₂ to HfO₂, which should shift nothing, yet its vacuum step lies 0.26 ± 0.05 V from that of the stack with no layer, for an unknown cause. So the zero of these shifts is unsure by about that much, and those from the blank were mostly more negative than the measured ones.", "threshold_shift_of_all_cells_V": {"mean": -0.283, "standard_error": 0.065, "cells": 126, "mean_from_the_stack_with_no_layer": -0.012}, "r2SCAN": {"vacuum_step_hafnia_less_silica_eV": -1.361, "slab_gap_eV": 2.137, "highest_filled_state_shares": {"Si": 0.0, "O": 0.94, "Hf": 0.03, "V": 0.04, "Ge": 0.0}, "lowest_empty_state_shares": {"Si": 0.0, "O": 0.24, "Hf": 0.03, "V": 0.73, "Ge": 0.0}, "threshold_shift_V": 0.095, "largest_force_left_eV_per_angstrom": 0.275, "dopants": {"Ge": {"effective_coordination_number": 3.99, "oxygen_bond_angstrom": 1.743, "share_of_its_oxygens_on_Si": 0.57, "share_of_its_oxygens_on_Hf": 0.14}, "V": {"effective_coordination_number": 3.93, "oxygen_bond_angstrom": 1.727, "share_of_its_oxygens_on_Si": 0.09, "share_of_its_oxygens_on_Hf": 0.59}}, "Si_O_Si_bridges": 45, "oxygens_on_one_Si": 6, "O_O_bonds": 0}, "structure_from_the_learned_potentials": {"cell_angstrom": [10.5, 10.5, 30.0], "elements": "Si O Si O O O O O O Si O O Si O O O Si O O O Si O O O Si O O O O O Si O Si Si Si Si Si Si O O O O O Si Si O O O Si O O Si O Si Si O O Si O Si O O O O Si O O O O O Si O O O O Hf O O O O Hf O O Hf O Hf Hf O O O O O Hf O Hf O Hf O Hf Hf Hf O Hf O Hf O Hf O Hf O O Hf O O Hf O Hf O O O O O O Hf Hf Hf Hf O O O O Hf O O O O O O O O O Hf O O O O O O O O O V O V O Ge O V O O O V O O V Ge V O O O O", "tags": "110101100111101110000000111110101111000111001001001010011001101110010001122221121222121211112112111212122211222112112211121112211222222211112212111111111111111111111111111", "positions_angstrom": [[9.569, 5.108, 11.996], [5.783, 9.235, 18.94], [9.562, 9.841, 6.64], [0.729, 7.774, 11.996], [8.583, 8.67, 6.032], [10.394, 3.722, 12.128], [5.197, 4.893, 11.946], [3.155, 3.699, 8.196], [9.185, 4.072, 5.936], [3.724, 5.405, 11.583], [3.693, 0.361, 12.336], [1.328, 10.13, 12.983], [7.532, 8.262, 9.887], [2.905, 9.26, 7.928], [3.942, 8.67, 10.228], [6.266, 3.235, 10.397], [2.52, 9.036, 9.522], [1.441, 1.63, 7.631], [7.373, 2.01, 6.115], [2.531, 6.176, 7.645], [7.741, 3.559, 6.567], [5.068, 5.57, 7.925], [2.299, 7.861, 5.705], [6.284, 1.317, 8.387], [2.16, 0.44, 11.867], [1.33, 3.155, 9.932], [10.285, 5.782, 10.669], [3.823, 6.935, 12.067], [4.939, 4.473, 18.454], [8.574, 0.166, 7.657], [10.283, 10.134, 13.438], [7.752, 3.458, 8.222], [4.865, 8.015, 11.407], [7.139, 2.411, 9.318], [6.531, 4.021, 11.804], [8.101, 0.412, 11.284], [7.122, 0.737, 7.13], [2.515, 6.272, 6.028], [0.587, 4.054, 7.651], [7.436, 9.807, 10.324], [7.04, 0.607, 12.481], [3.494, 5.568, 10.008], [2.121, 0.061, 5.727], [1.067, 1.28, 6.062], [0.361, 7.347, 13.522], [4.037, 5.784, 5.551], [10.129, 0.573, 5.728], [1.282, 7.938, 9.579], [3.575, 5.255, 8.48], [0.416, 9.106, 7.152], [7.968, 4.82, 11.8], [7.108, 8.424, 6.731], [9.881, 6.052, 13.303], [5.492, 5.781, 6.365], [1.964, 9.177, 6.602], [9.09, 7.92, 10.24], [5.306, 8.868, 12.723], [1.657, 3.068, 8.367], [7.347, 8.009, 8.291], [1.362, 3.392, 11.526], [6.284, 7.538, 10.696], [6.373, 9.893, 6.572], [7.56, 1.921, 15.233], [2.476, 4.482, 12.06], [0.1, 7.383, 10.557], [0.985, 2.749, 5.353], [1.237, 5.369, 5.48], [9.458, 10.498, 12.071], [6.233, 7.219, 6.099], [6.572, 4.59, 6.039], [0.334, 4.105, 6.05], [10.004, 8.645, 14.054], [9.07, 6.825, 19.034], [2.27, 8.126, 22.826], [0.507, 3.193, 24.641], [4.019, 7.013, 23.113], [5.764, 5.606, 22.627], [0.468, 4.163, 21.042], [3.986, 1.448, 20.945], [7.523, 0.386, 24.578], [5.725, 0.068, 20.5], [4.015, 3.197, 24.64], [0.513, 0.384, 24.584], [4.013, 1.762, 23.115], [9.007, 1.5, 19.076], [0.519, 7.01, 23.12], [9.44, 5.505, 20.53], [7.511, 3.196, 24.637], [0.166, 2.301, 17.227], [0.76, 4.887, 16.148], [3.063, 0.835, 18.612], [2.178, 3.346, 19.242], [9.261, 4.345, 24.215], [8.873, 3.82, 19.649], [5.583, 5.42, 20.521], [2.257, 0.349, 22.63], [9.234, 0.094, 20.509], [2.2, 9.031, 18.921], [0.166, 2.909, 19.295], [2.261, 4.345, 24.215], [2.298, 0.024, 20.467], [5.763, 2.877, 22.82], [0.256, 8.08, 19.142], [4.011, 5.636, 24.581], [0.509, 1.759, 23.113], [4.025, 8.445, 24.641], [7.434, 8.018, 19.446], [0.565, 6.816, 20.851], [5.764, 4.346, 24.209], [7.518, 8.445, 24.639], [5.769, 8.129, 22.818], [4.038, 7.901, 19.219], [3.983, 4.152, 20.758], [9.262, 5.605, 22.634], [2.18, 5.142, 20.488], [7.472, 9.402, 20.897], [9.272, 9.598, 24.21], [9.272, 8.127, 22.826], [5.807, 6.774, 19.03], [3.163, 5.692, 16.442], [0.485, 9.49, 20.67], [0.524, 8.442, 24.647], [7.491, 6.547, 20.985], [4.036, 2.67, 19.238], [2.711, 10.052, 17.082], [7.514, 1.761, 23.109], [5.772, 9.595, 24.21], [6.636, 3.715, 20.356], [3.985, 9.394, 20.713], [5.766, 0.353, 22.627], [7.51, 5.638, 24.587], [7.519, 7.012, 23.114], [4.016, 0.386, 24.583], [2.26, 2.873, 22.829], [9.267, 0.352, 22.623], [2.255, 5.601, 22.631], [5.782, 4.378, 15.783], [2.154, 1.149, 15.787], [4.02, 6.747, 20.992], [4.543, 6.955, 14.662], [0.513, 5.634, 24.592], [2.27, 9.595, 24.215], [7.507, 1.426, 20.992], [9.261, 2.88, 22.821], [0.573, 1.47, 20.75], [3.693, 8.218, 17.078], [3.764, 2.934, 16.941], [0.694, 10.11, 17.047], [0.46, 5.061, 18.776], [0.729, 7.335, 17.255], [8.265, 1.694, 10.284], [1.321, 5.734, 17.361], [8.526, 4.482, 15.638], [7.362, 3.505, 16.029], [3.32, 9.313, 14.965], [6.588, 1.556, 13.839], [9.1, 9.258, 18.936], [7.462, 2.541, 19.426], [6.452, 3.138, 13.153], [10.073, 0.728, 14.637], [5.895, 1.557, 19.054], [0.521, 1.073, 16.129], [1.996, 10.368, 10.345], [5.275, 0.669, 14.574], [4.404, 4.428, 16.834], [4.35, 9.978, 13.682], [3.252, 7.385, 15.418], [1.731, 1.957, 12.098], [1.729, 7.139, 14.422], [7.375, 3.154, 17.713], [2.664, 6.334, 18.908]]}, "structure_after_r2SCAN": {"cell_angstrom": [10.5, 10.5, 30.0], "elements": "Si O Si O O O O O O Si O O Si O O O Si O O O Si O O O Si O O O O O Si O Si Si Si Si Si Si O O O O O Si Si O O O Si O O Si O Si Si O O Si O Si O O O O Si O O O O O Si O O O O Hf O O O O Hf O O Hf O Hf Hf O O O O O Hf O Hf O Hf O Hf Hf Hf O Hf O Hf O Hf O Hf O O Hf O O Hf O Hf O O O O O O Hf Hf Hf Hf O O O O Hf O O O O O O O O O Hf O O O O O O O O O V O V O Ge O V O O O V O O V Ge V O O O O", "tags": "110101100111101110000000111110101111000111001001001010011001101110010001122221121222121211112112111212122211222112112211121112211222222211112212111111111111111111111111111", "positions_angstrom": [[9.485, 5.007, 11.905], [5.162, 8.916, 18.764], [9.562, 9.841, 6.64], [0.718, 7.634, 11.921], [8.583, 8.67, 6.032], [10.378, 3.672, 12.082], [5.186, 4.957, 11.956], [3.155, 3.699, 8.196], [9.185, 4.072, 5.936], [3.691, 5.407, 11.586], [3.681, 0.316, 12.415], [1.287, 10.054, 12.944], [7.492, 8.25, 9.884], [2.905, 9.26, 7.928], [3.93, 8.623, 10.211], [6.109, 3.315, 10.238], [2.507, 9.008, 9.516], [1.441, 1.63, 7.631], [7.373, 2.01, 6.115], [2.531, 6.176, 7.645], [7.741, 3.559, 6.567], [5.068, 5.57, 7.925], [2.299, 7.861, 5.705], [6.284, 1.317, 8.387], [2.167, 0.396, 11.884], [1.335, 3.123, 9.931], [10.166, 5.721, 10.577], [3.75, 6.939, 12.073], [4.447, 4.128, 18.309], [8.574, 0.166, 7.657], [10.196, 10.027, 13.195], [7.752, 3.458, 8.222], [4.836, 7.983, 11.409], [7.073, 2.441, 9.294], [6.405, 3.949, 11.708], [8.114, 0.37, 11.21], [7.122, 0.737, 7.13], [2.515, 6.272, 6.028], [0.587, 4.054, 7.651], [7.357, 9.809, 10.271], [7.313, 0.428, 12.61], [3.484, 5.565, 10.008], [2.121, 0.061, 5.727], [1.067, 1.28, 6.062], [0.225, 7.248, 13.413], [4.037, 5.784, 5.551], [10.129, 0.573, 5.728], [1.246, 7.92, 9.54], [3.575, 5.255, 8.48], [0.416, 9.106, 7.152], [7.898, 4.628, 11.776], [7.108, 8.424, 6.731], [9.73, 5.972, 13.206], [5.492, 5.781, 6.365], [1.964, 9.177, 6.602], [9.049, 7.911, 10.238], [5.294, 8.821, 12.726], [1.657, 3.068, 8.367], [7.347, 8.009, 8.291], [1.364, 3.349, 11.525], [6.261, 7.514, 10.697], [6.373, 9.893, 6.572], [7.625, 2.233, 14.951], [2.455, 4.463, 12.055], [0.05, 7.32, 10.485], [0.985, 2.749, 5.353], [1.237, 5.369, 5.48], [9.574, 10.384, 11.728], [6.233, 7.219, 6.099], [6.572, 4.59, 6.039], [0.334, 4.105, 6.05], [9.86, 8.568, 13.842], [8.472, 6.484, 18.832], [1.642, 7.738, 22.617], [-0.121, 2.805, 24.432], [3.391, 6.625, 22.904], [5.137, 5.218, 22.418], [-0.176, 3.804, 20.788], [3.34, 1.09, 20.742], [6.895, -0.002, 24.369], [5.106, -0.271, 20.307], [3.387, 2.809, 24.43], [-0.114, -0.004, 24.375], [3.385, 1.374, 22.906], [8.425, 1.167, 18.907], [-0.109, 6.622, 22.91], [8.801, 5.147, 20.303], [6.883, 2.808, 24.428], [-0.378, 2.038, 17.014], [0.485, 4.542, 15.896], [2.501, 0.495, 18.411], [1.583, 3.01, 19.044], [8.634, 3.958, 24.005], [8.288, 3.521, 19.257], [4.987, 5.061, 20.313], [1.63, -0.038, 22.42], [8.647, -0.284, 20.301], [1.594, 8.699, 18.708], [-0.414, 2.566, 19.064], [1.633, 3.957, 24.006], [1.682, -0.332, 20.268], [5.135, 2.489, 22.61], [-0.341, 7.717, 18.922], [3.384, 5.249, 24.372], [-0.119, 1.371, 22.903], [3.397, 8.057, 24.432], [6.832, 7.681, 19.228], [-0.048, 6.428, 20.628], [5.136, 3.959, 24.0], [6.891, 8.058, 24.43], [5.142, 7.742, 22.609], [3.441, 7.575, 19.068], [3.398, 3.786, 20.557], [8.634, 5.218, 22.425], [1.576, 4.78, 20.28], [6.876, 9.044, 20.682], [8.644, 9.21, 24.001], [8.645, 7.739, 22.617], [5.193, 6.45, 18.842], [2.832, 5.45, 16.243], [-0.121, 9.102, 20.476], [-0.104, 8.054, 24.438], [6.881, 6.206, 20.77], [3.44, 2.332, 19.03], [2.2, 9.772, 16.873], [6.886, 1.374, 22.899], [5.144, 9.207, 24.0], [6.172, 3.422, 20.262], [3.365, 9.039, 20.551], [5.138, -0.035, 22.418], [6.882, 5.25, 24.377], [6.891, 6.625, 22.905], [3.388, -0.002, 24.374], [1.632, 2.486, 22.62], [8.64, -0.036, 22.414], [1.627, 5.213, 22.422], [5.37, 4.122, 15.621], [1.736, 0.913, 15.651], [3.396, 6.368, 20.787], [4.456, 6.772, 14.687], [-0.115, 5.246, 24.382], [1.642, 9.207, 24.006], [6.908, 1.052, 20.789], [8.633, 2.492, 22.612], [-0.023, 1.096, 20.533], [3.188, 7.92, 16.971], [3.258, 2.666, 16.746], [0.184, 9.854, 16.74], [-0.105, 4.724, 18.501], [0.155, 6.992, 17.038], [8.138, 1.742, 10.331], [0.829, 5.422, 17.17], [8.043, 4.63, 16.257], [7.003, 3.463, 16.061], [3.272, 9.198, 14.951], [6.597, 1.479, 13.757], [8.52, 8.922, 18.711], [6.908, 2.214, 19.286], [6.118, 2.861, 12.849], [9.775, 0.628, 14.33], [5.274, 1.269, 18.951], [0.082, 0.864, 15.898], [2.027, 10.34, 10.355], [5.376, 0.544, 14.585], [3.974, 4.13, 16.66], [4.345, 9.894, 13.736], [3.072, 7.126, 15.335], [1.743, 1.919, 12.107], [1.546, 7.034, 14.354], [6.693, 2.615, 17.527], [2.102, 5.954, 18.685]]}, "run_times": ["melt and quench of 2 cells with the learned potential PET-MAD, 64 runs (171 atoms): 2,425 to 5,981 s each on 4 vCPUs (AMD EPYC, Intel Xeon).", "r²SCAN relaxation, 128 runs (171 atoms): 120 to 1,253 s each on 16 vCPUs (AMD EPYC, Intel Xeon).", "HSE06 single point, 4 runs (171 atoms): 640 to 1,909 s each on 16 vCPUs (AMD EPYC, Intel Xeon)."]}